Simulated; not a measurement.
{"formula": "LaY4Te6", "space_group": "Cmcm", "property": "band gap", "method": {"name": "HSE06, without phonons or spin–orbit coupling, but for the values that name the coupling", "program": "dft", "known_error": "In our tests HSE06 closed several narrow gaps, of up to 0.3 eV, and an optical one of 0.75 eV. A zero can also be false where the real crystal has a lower symmetry."}, "notes": ["The calculation keeps the crystal's symmetry, so it could miss a gap that needs orbitals or charges to order, or atoms to pair."], "structure": {"cell": {"a": 4.329, "b": 14.229, "c": 22.215}, "sites": [["La", "4c", 0, 0.1562, 0.25], ["Y", "8f", 0, 0.0899, 0.6245], ["Y", "8f", 0, 0.3564, 0.5364], ["Te", "4a", 0, 0, 0], ["Te", "4c", 0, 0.8231, 0.25], ["Te", "8f", 0, 0.2669, 0.092], ["Te", "8f", 0, 0.4497, 0.6629]], "relaxed_in": "r²SCAN+rVV10", "starting_structure": "a calculated one from the Alexandria database"}, "values": {"band_gap_eV": 0.0, "band_gap_with_spin_orbit_eV": 0.0}, "ground_state": {"method": "r²SCAN+rVV10", "program": "dft", "energy_above_hull_meV_per_atom": 21, "band_gap_eV": 0.0, "band_gap_with_spin_orbit_eV": 0.0, "magnetic_order": "none"}, "notes_on_the_results": {"notes": ["When HSE06 is made self-consistent with spin–orbit coupling, there is still no gap."]}, "run_times": {"this_property": ["HSE06 single point with band energies (22 atoms, 20 k-points, bands at 9 k-points): 1.8 min on 32 vCPUs (Intel Xeon).", "r²SCAN+SOC single point with band energies (22 atoms, 48 k-points, with a search for the band edges over many further k-points): 96 s on 16 vCPUs (AMD EPYC).", "HSE06+SOC single point with band energies (22 atoms, 20 k-points, bands at 3 k-points): 19 min on 16 vCPUs (Intel Xeon).", "r²SCAN single point (22 atoms, 20 k-points): 28 s on 4 vCPUs (Intel Xeon).", "r²SCAN single point (22 atoms, 160 k-points): 45 s on 16 vCPUs (Intel Xeon).", "r²SCAN single point with band energies (22 atoms, 96 k-points, bands at 86 k-points): 25 s on 16 vCPUs (AMD EPYC).", "Together these used 6.7 vCPU-hours."]}}